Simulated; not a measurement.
{"series": "A radical breaks one of a surface atom's bonds (the etchant: H; the surface: 4H-SiC(0001), with one H on each top Si atom; the site: 1; the atom's end groups at first: H; the atom that the radical attacks: its neighbour; the kind of bond: one to the solid; the earlier steps' gas: H₂)", "what_changes": "the number of earlier steps on that atom", "about": "These values are gathered from the members' own records, and the series may have further members that aren't given here. A pair of members is compared in the methods that have both. The methods disagree on it if two put it in opposite orders, each by more than any stated margin, and it's otherwise too close to tell if one is within that margin. Signs are counted likewise. A percentage is null where the mean size is within the margin. Agreement between methods doesn't show that they're right.", "quantities": [{"quantity": "the reaction energy, in eV", "methods_and_checks": ["Plane-wave PAW DFT on slabs in VASP 6.6.1, with no zero-point terms. A learned potential proposed the structures, r²SCAN+rVV10 converged them, and any other method is a single point on those. For five abstractions of H from silanes and germane by H or Br atoms in the gas, whose measured activation energies are 0.03 to 0.22 eV, r²SCAN+rVV10 and HSE06-D3(BJ) gave no barrier, and CCSD(T) on r²SCAN+rVV10's paths was 67% too low, so all missed our mark. The highest step of one atom's removal didn't predict the measured activation energies of eight whole etches of Si and SiO₂, and missed our mark. Three of those, all by halogens or their atoms, had a stage for which no path to a stable product was found, and the other five were off by 0.8 eV on average (about 80%). These checks, and any counts of repeated searches, are from calculations in our DFT code, another code. The quickest 26 of 28 steps that were searched afresh in both codes had the same sort of outcome, though in one a search found only a part of the path. Their r²SCAN+rVV10 barriers and other energies differed by a mean 0.018 eV (under 2%), and by at most 0.05 eV but for two reaction energies (0.13 and 0.28 eV), whose searches probably found different products. The other 2 weren't compared. RPBE has no dispersion term, so can put a state that dispersion binds, as it does a large adsorbed molecule, far too high. The methods' agreement is therefore also counted without it."], "members": [{"member": "1, (*C)₂SiH₂, bond to *C (a back bond)", "note": "Its own record lists a doubt. Earlier steps pressed their atoms into a tight place, and the value includes the relief of any strain there. It's to the lowest product found.", "r²SCAN+rVV10": -0.6, "HSE06-D3(BJ)": -0.46, "rev-vdW-DF2": -0.65, "RPBE": -0.49}, {"member": "2, (*C)SiH₃, bond to *C (a back bond)", "note": "Its own record lists a doubt. Earlier steps left its group in a pit, and the value includes the relief of any strain there.", "r²SCAN+rVV10": -2.05, "HSE06-D3(BJ)": -1.69, "rev-vdW-DF2": -2.02, "RPBE": -2.64}], "agreement": {"margin": 0.03, "all methods but RPBE": {"on_each_member's_sign": {"agree": 2, "disagree": 0}, "on_each_pair's_order": {"agree": 1, "disagree": 0}}, "all methods": {"on_each_member's_sign": {"agree": 2, "disagree": 0}, "on_each_pair's_order": {"agree": 1, "disagree": 0}}, "HSE06-D3(BJ) against r²SCAN+rVV10": {"on_each_member's_sign": {"agree": 2, "disagree": 0}, "on_each_pair's_order": {"agree": 1, "disagree": 0}, "mean_difference": 0.25, "mean_absolute_difference_as_percent_of_the_mean_size": 18.9, "mean_absolute_difference_in_changes_between_members_as_percent_of_their_mean_size": 15.2}, "rev-vdW-DF2 against r²SCAN+rVV10": {"on_each_member's_sign": {"agree": 2, "disagree": 0}, "on_each_pair's_order": {"agree": 1, "disagree": 0}, "mean_difference": -0.01, "mean_absolute_difference_as_percent_of_the_mean_size": 3.0, "mean_absolute_difference_in_changes_between_members_as_percent_of_their_mean_size": 5.5}, "RPBE against r²SCAN+rVV10": {"on_each_member's_sign": {"agree": 2, "disagree": 0}, "on_each_pair's_order": {"agree": 1, "disagree": 0}, "mean_difference": -0.24, "mean_absolute_difference_as_percent_of_the_mean_size": 26.4, "mean_absolute_difference_in_changes_between_members_as_percent_of_their_mean_size": 48.3}}}]}